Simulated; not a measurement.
{"formula": "NbRh3", "space_group": "Pm-3m", "property": "the elastic constants, and the bulk, shear and Young's moduli", "method": {"name": "small strains, starting from the crystal as relaxed in r²SCAN", "program": "VASP 6.6.1", "run_in": "r²SCAN", "as_run": ["VASP strained the relaxed crystal, in r²SCAN."], "in_general": "The cell is strained slightly along each independent direction, its atoms are relaxed, and the elastic constants are read from the stresses, in the ground state's own method and magnetic order. The moduli are Hill's means for a dense polycrystal at 0 K. They say how a perfect crystal gives at first, and nothing of when it yields or breaks. Our DFT code, VASP or ABINIT gives the forces and stresses, and our own scripts fit the constants to them. Outside our DFT code they also relax the atoms, and they correct VASP's stress for its cutoff."}, "notes": ["VASP strained the relaxed crystal, in r²SCAN."], "structure": {"cell": {"a": 3.867}, "sites": [["Nb", "1a", 0, 0, 0], ["Rh", "3c", 0, 0.5, 0.5]], "relaxed_in": "r²SCAN", "starting_structure": "a measured one from the Crystallography Open Database"}, "values": {"bulk_modulus_in_GPa": 273, "shear_modulus_in_GPa": 158, "Young's_modulus_in_GPa": 398}, "notes_on_the_results": {"notes": ["Elastic constants in GPa (atoms relaxed under strains of about 2%): C₁₁ = 431, C₁₂ = 194, C₄₄ = 192.", "A polycrystal, by Hill's mean: bulk modulus 273 GPa, shear modulus 158 GPa, Young's modulus 398 GPa, Poisson's ratio 0.26."]}, "run_times": {"this_calculation": ["The learned potential PET-OMat, finite-difference Hessian to precondition DFT's relaxation, 2 runs (4 atoms): 1 s each on 4 vCPUs (AMD EPYC).", "VASP, r²SCAN relaxation in a fixed cell for the elastic constants, 2 runs (4 atoms, 19×19×19 k-mesh, 1 step): 6.1 to 9.0 min each on 32 vCPUs (Intel Xeon).", "Together these used 8.0 vCPU-hours."]}}